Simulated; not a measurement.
{"formula": "ZrCr2", "space_group": "Fd-3m", "property": "the elastic constants, and the bulk, shear and Young's moduli", "method": {"name": "small strains, starting from the crystal as relaxed in rVV10", "program": "VASP 6.6.1", "run_in": "rVV10", "as_run": ["VASP strained the relaxed crystal, in rVV10."], "in_general": "The cell is strained slightly along each independent direction, its atoms are relaxed, and the elastic constants are read from the stresses, in the ground state's own method and magnetic order. The moduli are Hill's means for a dense polycrystal at 0 K. They say how a perfect crystal gives at first, and nothing of when it yields or breaks. Our DFT code, VASP or ABINIT gives the forces and stresses, and our own scripts fit the constants to them. Outside our DFT code they also relax the atoms, and they correct VASP's stress for its cutoff."}, "notes": ["VASP strained the relaxed crystal, in rVV10."], "values": {"bulk_modulus_in_GPa": 181, "shear_modulus_in_GPa": 57, "Young's_modulus_in_GPa": 156}, "structure": {"origin_choice": 2, "cell": {"a": 7.169}, "sites": [["Zr", "8a", 0.125, 0.125, 0.125], ["Cr", "16d", 0.5, 0.5, 0.5]], "relaxed_in": "rVV10", "starting_structure": "a measured one from the Crystallography Open Database"}, "notes_on_the_results": {"notes": ["Elastic constants in GPa (atoms relaxed under strains of about 2%): C₁₁ = 252, C₁₂ = 146, C₄₄ = 60.4.", "A polycrystal, by Hill's mean: bulk modulus 181 GPa, shear modulus 57.3 GPa, Young's modulus 156 GPa, Poisson's ratio 0.36."]}, "run_times": {"this_calculation": ["The learned potential PET-OMat, finite-difference Hessian to precondition DFT's relaxation, 2 runs (6 atoms): 7 to 8 s each on 4 vCPUs (Intel Xeon).", "VASP, rVV10 relaxation in a fixed cell for the elastic constants, 2 runs (6 atoms, 14×14×14 k-mesh, 3 steps): 9.7 to 12 min each on 16 vCPUs.", "Together these used 5.8 vCPU-hours."]}}